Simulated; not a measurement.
{"formula": "Al2WO6", "space_group": "P4_2/mnm", "property": "surface energy and band edges", "of": {"face": "(0 0 1)", "termination": "AlO2, with WO2 at 1.42 Å beneath it as cut"}, "method": {"name": "r²SCAN on a slab, with HSE06 for the band edges that are marked so", "program": "dft", "known_error": "In our tests on ten faces, ionisation energies were on average 0.4 eV off in HSE06 and 0.8 in r²SCAN, and up to 1.1 and 1.7 too low (MgO), and seven faces' affinities 0.3 and 0.4 eV off on average, and up to 0.9 and 1.2; the surface energy is untested."}, "notes": ["The cut breaks 19.9 Al–O (1.93 Å) bonds per nm², for the two new faces together.", "The slab is bare and stoichiometric. A learned potential (PET-OMat) chose its cut and starting positions, from which r²SCAN relaxed it, with its middle held. A reconstruction may have been missed.", "The values leave out spin–orbit coupling.", "The remaining notes are on the crystal's structure and ground state.", "The gap in r²SCAN is typically 20 to 30% too narrow, by our tests."], "structure": {"cell": {"a": 4.486, "c": 8.604}, "sites": [["Al", "4e", 0, 0, 0.3359], ["W", "2a", 0, 0, 0], ["O", "4f", 0.3048, 0.3048, 0], ["O", "8j", 0.3017, 0.3017, 0.3338]], "relaxed_in": "r²SCAN", "starting_structure": "a calculated one from the Alexandria database", "slab": {"atoms": 54, "thickness_A": 25.8, "surface_cell": {"a": 4.49, "b": 4.49, "gamma": 90.0}}}, "values": {"surface_energy_J_per_m2": 1.56, "ionisation_energy_eV": 5.63, "electron_affinity_eV": 3.62, "ionisation_energy_hse06_eV": 6.34, "electron_affinity_hse06_eV": 3.29, "gap_at_face_eV": 2.01, "tensile_surface_stress_averaged_over_directions_N_per_m": 0.9, "outer_atoms_move_out_from_slab_middle_A": {"Al": -0.27, "O": -0.01}}, "ground_state": {"method": "r²SCAN", "program": "dft", "energy_above_hull_meV_per_atom": 13, "magnetic_order": "none"}, "run_times": {"this_property": ["The learned potential PET-OMat, first guess at the structure, which DFT may not use (18 atoms): 14 s on 4 vCPUs (AMD EPYC).", "The learned potential PET-OMat, screening and relaxations of candidate slabs, 3 runs (at most 128 atoms): from 79 s (1 face) to 10 min (13 faces) on 16 vCPUs (AMD EPYC), summing to 14 min.", "r²SCAN relaxation in a fixed cell, 6 runs (cell with vacuum): from 10 s (36 atoms, 16 k-points, 5 steps) to 44 s (90 atoms, 8 k-points, 7 steps) on 16 vCPUs (AMD EPYC), summing to 3.2 min.", "r²SCAN single point, 4 runs (cell with vacuum): from 16 s (54 atoms, 15 k-points) to 34 s (108 atoms, 12 k-points) on 16 vCPUs (AMD EPYC), summing to 1.7 min.", "r²SCAN single point, 8 runs: from 7 s (18 atoms, 75 k-points) to 46 s (54 atoms, 25 k-points, cell with vacuum) on 4 vCPUs (AMD EPYC), summing to 2.9 min.", "r²SCAN single point with band energies, 3 runs (cell with vacuum): from 23 s (54 atoms, 25 k-points, bands at 23 k-points) to 70 s (108 atoms, 12 k-points, bands at 16 k-points) on 16 vCPUs (AMD EPYC), summing to 2.5 min.", "r²SCAN single point with band energies (18 atoms, 75 k-points, bands at 1 k-point): 8 s on 4 vCPUs (AMD EPYC).", "HSE06 single point (18 atoms, 75 k-points): 14 s on 16 vCPUs (AMD EPYC).", "HSE06 single point, 3 runs (cell with vacuum): from 65 s (36 atoms, 9 k-points) to 11 min (72 atoms, 4 k-points) on 16 vCPUs (AMD EPYC), summing to 17 min.", "Together these used 11 vCPU-hours.", "These runs were for 3 cuts of its faces together."]}}